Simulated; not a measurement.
{"material": "monolayer ZrS₂ on Ag(111)", "family": "contacts to monolayer semiconductors", "design": {"channel": "ZrS2", "contact": "Ag", "face": null}, "system": "monolayer ZrS₂ on Ag(111)", "channel": "ZrS₂", "contact": "Ag", "contact_structure": "fcc", "contact_face": "(111)", "method": "One unstrained sheet on a slab of the contact, relaxed in r²SCAN+rVV10 by our DFT code, with 0.1 eV of Gaussian smearing, from a structure that the learned potential PET-MAD had chosen and relaxed. The free sheet's HSE06 band edges, with spin–orbit shifts from r²SCAN in VASP, are placed by the electrostatic potential at the sheet's innermost atoms. The values are the cells' weighted mean.", "check_against_measurements": {"summary": "Against published spectra of 18 monolayers on clean conductors (such as those of Bruix et al.), hole barriers were 0.20 eV off (root mean square, and 0.64 at worst), and the change from one channel to another 0.13 eV off, while three monolayer transistors' electron barriers (Xing et al. and Liu et al.) were 0.16 to 0.63 eV under the calculated ones. The change from one contact to another is much less sure: in those spectra it was 0.23 eV off, no better than predicting no change (0.20), and in devices, mostly of thicker flakes that were calculated as one sheet, it was 0.34 eV off against 0.42, a gain that rests on one laboratory's series, with only 5 of 14 large calculated changes measured at half their size or more. One more measured contact gave no result, as its relaxation didn't settle. A later comparison, with one spectrum each of MoSSe, WSSe, PtTe₂, phosphorene, arsenene and PbI₂ (such as that of Sakano et al.), was worse: their hole barriers were 0.38 eV off (0.73 for phosphorene), and a change of channel 0.41 eV, against 0.73 for predicting none. Beyond those, only the dichalcogenides of Mo and W, PtSe₂, InSe and GaSe were compared. The other properties, the metallic compounds and most of the other contacts weren't.", "properties": {"electron barrier": {"bar": "missed, with an error of 0.23 eV in a change of contact in spectra, against 0.20 for predicting no change, though it met the bar in devices and, over all the spectra, for a change of channel", "least_change_taken_as_resolved": "0.45 eV"}, "hole barrier": {"bar": "missed, with an error of 0.23 eV in a change of contact in spectra, against 0.20 for predicting no change, though it met the bar in devices and, over all the spectra, for a change of channel", "least_change_taken_as_resolved": "0.45 eV"}}, "failed": {"a barrier's change between two contacts, against spectra": "an error in a change of 0.23 eV, against a bar of 0.40 and 0.20 for predicting no change, though it beat that against devices"}}, "limits": "This is an ideal, clean and static contact to an undoped sheet, unlike a metal that is evaporated straight onto one. The free sheet's edges are moved rigidly, which leaves out the contact's screening of the gap and the mixing of their states. Barriers read from transistors can be far lower. Only pure Fe, Co and Ni have spin, and no charge density wave is looked for, though a contact's free top layer can relax into one. The sheet can shift one thin slab's work function by up to about 0.3 eV.", "caution": "Some of these results are doubtful; see the notes after them.", "definitions": "The electron barrier is the sheet's conduction edge less the Fermi level, and the hole barrier the Fermi level less its valence edge. The spacing is between the two facing planes of atoms. The work of separation parts the two without letting either relax.", "free_sheet": {"structure": "1T", "lattice_A": [3.678, 3.678], "ionisation_energy_eV": 7.059, "electron_affinity_eV": 5.073}, "values": {"electron_barrier_eV": 0.291, "hole_barrier_eV": 1.696, "work_function_of_slab_underside_eV": 4.454, "vacuum_level_change_on_adding_sheet_eV": 0.758, "rigid_work_of_separation_J_per_m2": 0.85, "spacing_between_outer_planes_A": 2.499}, "cells": [{"contact_thickness": "4 planes", "contact_strains": [0.004, 0.004], "area_A2": 152.31, "weight": 0.5, "values": {"electron_barrier_eV": 0.275, "hole_barrier_eV": 1.711, "work_function_of_slab_underside_eV": 4.467, "vacuum_level_change_on_adding_sheet_eV": 0.728, "rigid_work_of_separation_J_per_m2": 0.828, "spacing_between_outer_planes_A": 2.496}, "largest_force_eV_per_A": 0.016, "structure_from_learned_potential": {"cell_A": [[-3.678, 12.741, 0.0], [-9.195, -9.556, 0.0], [0.0, 0.0, 26.622]], "symbols": ["Zr", "S", "S", "Zr", "S", "S", "Zr", "S", "S", "Zr", "S", "S", "Zr", "S", "S", "Zr", "S", "S", "Zr", "S", "S", "Zr", "S", "S", "Zr", "S", "S", "Zr", "S", "S", "Zr", "S", "S", "Zr", "S", "S", "Zr", "S", "S", "Ag", "Ag", "Ag", "Ag", "Ag", "Ag", "Ag", "Ag", "Ag", "Ag", "Ag", "Ag", "Ag", "Ag", "Ag", "Ag", "Ag", "Ag", "Ag", "Ag", "Ag", "Ag", "Ag", "Ag", "Ag", "Ag", "Ag", "Ag", "Ag", "Ag", "Ag", "Ag", "Ag", "Ag", "Ag", "Ag", "Ag", "Ag", "Ag", "Ag", "Ag", "Ag", "Ag", "Ag", "Ag", "Ag", "Ag", "Ag", "Ag", "Ag", "Ag", "Ag", "Ag", "Ag", "Ag", "Ag", "Ag", "Ag", "Ag", "Ag", "Ag", "Ag", "Ag", "Ag", "Ag", "Ag", "Ag", "Ag", "Ag", "Ag", "Ag", "Ag", "Ag", "Ag", "Ag", "Ag", "Ag", "Ag", "Ag", "Ag", "Ag", "Ag", "Ag", "Ag"], "positions_A": [[-15.506, -0.545, 18.174], [-15.486, 1.565, 19.622], [-13.687, 0.525, 16.658], [-17.338, 2.635, 18.217], [-17.34, 4.784, 19.608], [-15.517, 3.678, 16.69], [-19.176, 5.818, 18.154], [-19.176, 7.957, 19.556], [-17.336, 6.86, 16.641], [-13.665, 2.635, 18.174], [-13.649, 4.772, 19.581], [-11.842, 3.688, 16.633], [-15.501, 5.815, 18.158], [-15.498, 7.962, 19.551], [-13.67, 6.866, 16.625], [-17.341, 9.007, 18.117], [-17.323, 11.118, 19.561], [-15.502, 10.071, 16.609], [-11.822, 5.82, 18.127], [-11.841, 7.94, 19.56], [-9.982, 6.901, 16.633], [-13.659, 9.007, 18.112], [-13.673, 11.121, 19.552], [-11.796, 10.078, 16.644], [-15.501, 12.194, 18.122], [-15.483, 14.306, 19.564], [-13.648, 13.25, 16.625], [-8.144, 5.823, 18.126], [-8.148, 7.926, 19.585], [-6.313, 6.904, 16.633], [-9.98, 9.011, 18.169], [-10.005, 11.124, 19.612], [-8.144, 10.09, 16.694], [-11.816, 12.194, 18.155], [-11.834, 14.324, 19.571], [-9.956, 13.239, 16.681], [-13.66, 15.378, 18.122], [-13.662, 17.499, 19.549], [-11.81, 16.433, 16.623], [0.005, 0.022, 14.083], [-1.321, 2.597, 14.079], [-2.892, 0.169, 14.087], [-4.46, -2.287, 14.088], [-6.034, -4.721, 14.086], [-7.614, -7.127, 14.077], [-2.636, 5.167, 14.07], [-4.224, 2.746, 14.082], [-5.8, 0.3, 14.085], [-7.365, -2.145, 14.084], [-8.936, -4.56, 14.077], [-3.929, 7.741, 14.072], [-5.525, 5.312, 14.075], [-7.115, 2.88, 14.083], [-8.687, 0.449, 14.079], [-10.248, -1.98, 14.069], [-5.237, 10.323, 14.084], [-6.817, 7.878, 14.082], [-8.408, 5.451, 14.074], [-9.99, 3.042, 14.074], [-11.553, 0.619, 14.076], [-11.472, 2.275, 11.744], [-9.108, -7.888, 11.744], [-1.489, -0.758, 11.744], [-3.065, -3.185, 11.744], [-8.32, 7.129, 11.744], [-9.896, 4.702, 11.744], [-1.226, 4.247, 11.744], [-2.802, 1.82, 11.744], [-4.379, -0.607, 11.744], [-5.955, -3.034, 11.744], [-7.531, -5.461, 11.744], [-2.54, 6.826, 11.744], [-4.116, 4.399, 11.744], [-5.692, 1.972, 11.744], [-7.269, -0.455, 11.744], [-8.845, -2.882, 11.744], [-3.853, 9.404, 11.744], [-5.43, 6.977, 11.744], [-7.006, 4.55, 11.744], [-8.582, 2.124, 11.744], [-10.159, -0.303, 11.744], [-10.071, 1.365, 9.377], [-11.385, 3.944, 9.377], [-3.766, 11.073, 9.377], [-5.342, 8.646, 9.377], [-6.918, 6.219, 9.377], [-8.495, 3.792, 9.377], [-9.02, -6.219, 9.377], [-1.401, 0.91, 9.377], [-2.978, -1.517, 9.377], [-4.554, -3.944, 9.377], [-6.13, -6.371, 9.377], [-10.334, -3.64, 9.377], [-2.715, 3.489, 9.377], [-4.291, 1.062, 9.377], [-5.868, -1.365, 9.377], [-7.444, -3.792, 9.377], [-2.452, 8.494, 9.377], [-4.028, 6.067, 9.377], [-5.605, 3.64, 9.377], [-7.181, 1.214, 9.377], [-8.757, -1.214, 9.377], [-8.67, 0.455, 7.0], [-9.984, 3.034, 7.0], [-11.56, 0.607, 7.0], [-3.941, 7.736, 7.0], [-5.517, 5.309, 7.0], [-7.094, 2.882, 7.0], [-7.619, -7.129, 7.0], [0.0, 0.0, 7.0], [-5.254, 10.314, 7.0], [-6.831, 7.888, 7.0], [-8.407, 5.461, 7.0], [-8.933, -4.55, 7.0], [-1.314, 2.579, 7.0], [-2.89, 0.152, 7.0], [-4.466, -2.275, 7.0], [-6.043, -4.702, 7.0], [-10.246, -1.972, 7.0], [-2.627, 5.157, 7.0], [-4.204, 2.73, 7.0], [-5.78, 0.303, 7.0], [-7.356, -2.124, 7.0]]}, "structure_after_dft": {"cell_A": [[-3.678, 12.741, 0.0], [-9.195, -9.556, 0.0], [0.0, 0.0, 26.622]], "symbols": ["Zr", "S", "S", "Zr", "S", "S", "Zr", "S", "S", "Zr", "S", "S", "Zr", "S", "S", "Zr", "S", "S", "Zr", "S", "S", "Zr", "S", "S", "Zr", "S", "S", "Zr", "S", "S", "Zr", "S", "S", "Zr", "S", "S", "Zr", "S", "S", "Ag", "Ag", "Ag", "Ag", "Ag", "Ag", "Ag", "Ag", "Ag", "Ag", "Ag", "Ag", "Ag", "Ag", "Ag", "Ag", "Ag", "Ag", "Ag", "Ag", "Ag", "Ag", "Ag", "Ag", "Ag", "Ag", "Ag", "Ag", "Ag", "Ag", "Ag", "Ag", "Ag", "Ag", "Ag", "Ag", "Ag", "Ag", "Ag", "Ag", "Ag", "Ag", "Ag", "Ag", "Ag", "Ag", "Ag", "Ag", "Ag", "Ag", "Ag", "Ag", "Ag", "Ag", "Ag", "Ag", "Ag", "Ag", "Ag", "Ag", "Ag", "Ag", "Ag", "Ag", "Ag", "Ag", "Ag", "Ag", "Ag", "Ag", "Ag", "Ag", "Ag", "Ag", "Ag", "Ag", "Ag", "Ag", "Ag", "Ag", "Ag", "Ag", "Ag", "Ag"], "positions_A": [[-15.503, -0.545, 18.119], [-15.478, 1.564, 19.566], [-13.694, 0.537, 16.584], [-17.336, 2.637, 18.18], [-17.336, 4.793, 19.548], [-15.519, 3.673, 16.631], [-19.18, 5.822, 18.096], [-19.165, 7.966, 19.481], [-17.342, 6.849, 16.56], [-13.658, 2.64, 18.119], [-13.647, 4.778, 19.513], [-11.838, 3.69, 16.55], [-15.498, 5.816, 18.096], [-15.495, 7.972, 19.46], [-13.66, 6.856, 16.535], [-17.344, 9.007, 18.034], [-17.31, 11.115, 19.475], [-15.503, 10.075, 16.499], [-11.816, 5.817, 18.058], [-11.849, 7.944, 19.48], [-9.975, 6.901, 16.549], [-13.654, 9.005, 18.026], [-13.677, 11.116, 19.462], [-11.78, 10.084, 16.565], [-15.498, 12.201, 18.038], [-15.477, 14.297, 19.488], [-13.64, 13.265, 16.533], [-8.146, 5.822, 18.06], [-8.144, 7.926, 19.521], [-6.324, 6.908, 16.549], [-9.977, 9.006, 18.111], [-10.01, 11.122, 19.553], [-8.139, 10.098, 16.636], [-11.814, 12.198, 18.093], [-11.834, 14.322, 19.503], [-9.948, 13.241, 16.62], [-13.656, 15.384, 18.053], [-13.66, 17.501, 19.479], [-11.81, 16.435, 16.536], [0.013, 0.015, 14.08], [-1.317, 2.596, 14.072], [-2.886, 0.166, 14.074], [-4.461, -2.287, 14.075], [-6.039, -4.721, 14.079], [-7.614, -7.126, 14.073], [-2.633, 5.167, 14.044], [-4.217, 2.747, 14.07], [-5.797, 0.304, 14.074], [-7.366, -2.143, 14.068], [-8.94, -4.556, 14.062], [-3.926, 7.737, 14.052], [-5.516, 5.315, 14.065], [-7.11, 2.886, 14.08], [-8.684, 0.446, 14.075], [-10.249, -1.983, 14.045], [-5.232, 10.318, 14.072], [-6.814, 7.879, 14.074], [-8.404, 5.454, 14.074], [-9.986, 3.038, 14.072], [-11.549, 0.607, 14.068], [-11.472, 2.275, 11.75], [-9.108, -7.888, 11.75], [-1.489, -0.758, 11.75], [-3.065, -3.185, 11.75], [-8.32, 7.129, 11.75], [-9.896, 4.702, 11.75], [-1.226, 4.247, 11.75], [-2.802, 1.82, 11.75], [-4.379, -0.607, 11.75], [-5.955, -3.034, 11.75], [-7.531, -5.461, 11.75], [-2.54, 6.826, 11.75], [-4.116, 4.399, 11.75], [-5.692, 1.972, 11.75], [-7.269, -0.455, 11.75], [-8.845, -2.882, 11.75], [-3.853, 9.404, 11.75], [-5.43, 6.977, 11.75], [-7.006, 4.55, 11.75], [-8.582, 2.124, 11.75], [-10.159, -0.303, 11.75], [-10.071, 1.365, 9.423], [-11.385, 3.944, 9.423], [-3.766, 11.073, 9.423], [-5.342, 8.646, 9.423], [-6.918, 6.219, 9.423], [-8.495, 3.792, 9.423], [-9.02, -6.219, 9.423], [-1.401, 0.91, 9.423], [-2.978, -1.517, 9.423], [-4.554, -3.944, 9.423], [-6.13, -6.371, 9.423], [-10.334, -3.64, 9.423], [-2.715, 3.489, 9.423], [-4.291, 1.062, 9.423], [-5.868, -1.365, 9.423], [-7.444, -3.792, 9.423], [-2.452, 8.494, 9.423], [-4.028, 6.067, 9.423], [-5.605, 3.64, 9.423], [-7.181, 1.214, 9.423], [-8.757, -1.214, 9.423], [-8.67, 0.455, 7.083], [-9.984, 3.034, 7.083], [-11.56, 0.607, 7.083], [-3.941, 7.736, 7.083], [-5.517, 5.309, 7.083], [-7.094, 2.882, 7.083], [-7.619, -7.129, 7.083], [0.0, 0.0, 7.083], [-5.254, 10.314, 7.083], [-6.831, 7.888, 7.083], [-8.407, 5.461, 7.083], [-8.933, -4.55, 7.083], [-1.314, 2.579, 7.083], [-2.89, 0.152, 7.083], [-4.466, -2.275, 7.083], [-6.043, -4.702, 7.083], [-10.246, -1.972, 7.083], [-2.627, 5.157, 7.083], [-4.204, 2.73, 7.083], [-5.78, 0.303, 7.083], [-7.356, -2.124, 7.083]]}}, {"contact_thickness": "5 planes", "contact_strains": [0.004, 0.004], "area_A2": 152.31, "weight": 0.5, "values": {"electron_barrier_eV": 0.306, "hole_barrier_eV": 1.68, "work_function_of_slab_underside_eV": 4.441, "vacuum_level_change_on_adding_sheet_eV": 0.787, "rigid_work_of_separation_J_per_m2": 0.871, "spacing_between_outer_planes_A": 2.502}, "largest_force_eV_per_A": 0.018, "structure_from_learned_potential": {"cell_A": [[-3.678, 12.741, 0.0], [-9.195, -9.556, 0.0], [0.0, 0.0, 29.005]], "symbols": ["Zr", "S", "S", "Zr", "S", "S", "Zr", "S", "S", "Zr", "S", "S", "Zr", "S", "S", "Zr", "S", "S", "Zr", "S", "S", "Zr", "S", "S", "Zr", "S", "S", "Zr", "S", "S", "Zr", "S", "S", "Zr", "S", "S", "Zr", "S", "S", "Ag", "Ag", "Ag", "Ag", "Ag", "Ag", "Ag", "Ag", "Ag", "Ag", "Ag", "Ag", "Ag", "Ag", "Ag", "Ag", "Ag", "Ag", "Ag", "Ag", "Ag", "Ag", "Ag", "Ag", "Ag", "Ag", "Ag", "Ag", "Ag", "Ag", "Ag", "Ag", "Ag", "Ag", "Ag", "Ag", "Ag", "Ag", "Ag", "Ag", "Ag", "Ag", "Ag", "Ag", "Ag", "Ag", "Ag", "Ag", "Ag", "Ag", "Ag", "Ag", "Ag", "Ag", "Ag", "Ag", "Ag", "Ag", "Ag", "Ag", "Ag", "Ag", "Ag", "Ag", "Ag", "Ag", "Ag", "Ag", "Ag", "Ag", "Ag", "Ag", "Ag", "Ag", "Ag", "Ag", "Ag", "Ag", "Ag", "Ag", "Ag", "Ag", "Ag", "Ag", "Ag", "Ag", "Ag", "Ag", "Ag", "Ag", "Ag", "Ag", "Ag", "Ag", "Ag", "Ag", "Ag", "Ag", "Ag", "Ag", "Ag", "Ag", "Ag", "Ag", "Ag"], "positions_A": [[-20.035, -3.018, 20.547], [-20.022, -0.914, 22.004], [-18.217, -1.941, 19.04], [-21.868, 0.164, 20.598], [-21.876, 2.302, 22.005], [-20.043, 1.215, 19.086], [-23.704, 3.345, 20.549], [-23.712, 5.488, 21.946], [-21.861, 4.383, 19.043], [-18.196, 0.163, 20.567], [-18.174, 2.295, 21.981], [-16.375, 1.215, 19.028], [-20.032, 3.342, 20.567], [-20.027, 5.495, 21.949], [-18.21, 4.386, 19.024], [-21.871, 6.532, 20.51], [-21.857, 8.651, 21.942], [-20.036, 7.593, 18.996], [-16.355, 3.346, 20.517], [-16.365, 5.472, 21.94], [-14.518, 4.418, 19.007], [-18.192, 6.532, 20.498], [-18.202, 8.651, 21.93], [-16.336, 7.602, 19.016], [-20.033, 9.722, 20.5], [-20.013, 11.827, 21.951], [-18.181, 10.783, 19.006], [-12.674, 3.348, 20.503], [-12.682, 5.457, 21.955], [-10.837, 4.424, 19.012], [-14.512, 6.536, 20.533], [-14.539, 8.646, 21.983], [-12.672, 7.623, 19.065], [-16.347, 9.721, 20.529], [-16.366, 11.843, 21.957], [-14.484, 10.776, 19.064], [-18.19, 12.904, 20.512], [-18.188, 15.028, 21.935], [-16.338, 13.954, 19.012], [-0.005, -0.007, 16.456], [-1.303, 2.563, 16.465], [-2.886, 0.16, 16.461], [-4.458, -2.257, 16.469], [-6.025, -4.699, 16.469], [-7.609, -7.14, 16.465], [-2.633, 5.136, 16.467], [-4.206, 2.727, 16.46], [-5.786, 0.322, 16.466], [-7.355, -2.114, 16.474], [-8.925, -4.565, 16.471], [-3.953, 7.726, 16.462], [-5.519, 5.302, 16.451], [-7.106, 2.893, 16.457], [-8.69, 0.463, 16.468], [-10.262, -1.982, 16.47], [-5.259, 10.324, 16.46], [-6.821, 7.895, 16.46], [-8.399, 5.466, 16.455], [-9.996, 3.035, 16.459], [-11.582, 0.603, 16.466], [-11.472, 2.275, 14.125], [-9.108, -7.888, 14.125], [-1.489, -0.758, 14.125], [-3.065, -3.185, 14.125], [-8.32, 7.129, 14.125], [-9.896, 4.702, 14.125], [-1.226, 4.247, 14.125], [-2.802, 1.82, 14.125], [-4.379, -0.607, 14.125], [-5.955, -3.034, 14.125], [-7.531, -5.461, 14.125], [-2.54, 6.826, 14.125], [-4.116, 4.399, 14.125], [-5.692, 1.972, 14.125], [-7.269, -0.455, 14.125], [-8.845, -2.882, 14.125], [-3.853, 9.404, 14.125], [-5.43, 6.977, 14.125], [-7.006, 4.55, 14.125], [-8.582, 2.124, 14.125], [-10.159, -0.303, 14.125], [-10.071, 1.365, 11.754], [-11.385, 3.944, 11.754], [-3.766, 11.073, 11.754], [-5.342, 8.646, 11.754], [-6.918, 6.219, 11.754], [-8.495, 3.792, 11.754], [-9.02, -6.219, 11.754], [-1.401, 0.91, 11.754], [-2.978, -1.517, 11.754], [-4.554, -3.944, 11.754], [-6.13, -6.371, 11.754], [-10.334, -3.64, 11.754], [-2.715, 3.489, 11.754], [-4.291, 1.062, 11.754], [-5.868, -1.365, 11.754], [-7.444, -3.792, 11.754], [-2.452, 8.494, 11.754], [-4.028, 6.067, 11.754], [-5.605, 3.64, 11.754], [-7.181, 1.214, 11.754], [-8.757, -1.214, 11.754], [-8.67, 0.455, 9.378], [-9.984, 3.034, 9.378], [-11.56, 0.607, 9.378], [-3.941, 7.736, 9.378], [-5.517, 5.309, 9.378], [-7.094, 2.882, 9.378], [-7.619, -7.129, 9.378], [0.0, 0.0, 9.378], [-5.254, 10.314, 9.378], [-6.831, 7.888, 9.378], [-8.407, 5.461, 9.378], [-8.933, -4.55, 9.378], [-1.314, 2.579, 9.378], [-2.89, 0.152, 9.378], [-4.466, -2.275, 9.378], [-6.043, -4.702, 9.378], [-10.246, -1.972, 9.378], [-2.627, 5.157, 9.378], [-4.204, 2.73, 9.378], [-5.78, 0.303, 9.378], [-7.356, -2.124, 9.378], [-7.269, -0.455, 7.0], [-8.582, 2.124, 7.0], [-10.159, -0.303, 7.0], [-2.54, 6.826, 7.0], [-4.116, 4.399, 7.0], [-5.692, 1.972, 7.0], [-9.896, 4.702, 7.0], [-11.472, 2.275, 7.0], [-3.853, 9.404, 7.0], [-5.43, 6.977, 7.0], [-7.006, 4.55, 7.0], [-7.531, -5.461, 7.0], [-9.108, -7.888, 7.0], [-1.489, -0.758, 7.0], [-3.065, -3.185, 7.0], [-8.32, 7.129, 7.0], [-8.845, -2.882, 7.0], [-1.226, 4.247, 7.0], [-2.802, 1.82, 7.0], [-4.379, -0.607, 7.0], [-5.955, -3.034, 7.0]]}, "structure_after_dft": {"cell_A": [[-3.678, 12.741, 0.0], [-9.195, -9.556, 0.0], [0.0, 0.0, 29.005]], "symbols": ["Zr", "S", "S", "Zr", "S", "S", "Zr", "S", "S", "Zr", "S", "S", "Zr", "S", "S", "Zr", "S", "S", "Zr", "S", "S", "Zr", "S", "S", "Zr", "S", "S", "Zr", "S", "S", "Zr", "S", "S", "Zr", "S", "S", "Zr", "S", "S", "Ag", "Ag", "Ag", "Ag", "Ag", "Ag", "Ag", "Ag", "Ag", "Ag", "Ag", "Ag", "Ag", "Ag", "Ag", "Ag", "Ag", "Ag", "Ag", "Ag", "Ag", "Ag", "Ag", "Ag", "Ag", "Ag", "Ag", "Ag", "Ag", "Ag", "Ag", "Ag", "Ag", "Ag", "Ag", "Ag", "Ag", "Ag", "Ag", "Ag", "Ag", "Ag", "Ag", "Ag", "Ag", "Ag", "Ag", "Ag", "Ag", "Ag", "Ag", "Ag", "Ag", "Ag", "Ag", "Ag", "Ag", "Ag", "Ag", "Ag", "Ag", "Ag", "Ag", "Ag", "Ag", "Ag", "Ag", "Ag", "Ag", "Ag", "Ag", "Ag", "Ag", "Ag", "Ag", "Ag", "Ag", "Ag", "Ag", "Ag", "Ag", "Ag", "Ag", "Ag", "Ag", "Ag", "Ag", "Ag", "Ag", "Ag", "Ag", "Ag", "Ag", "Ag", "Ag", "Ag", "Ag", "Ag", "Ag", "Ag", "Ag", "Ag", "Ag", "Ag", "Ag"], "positions_A": [[-20.035, -3.019, 20.471], [-20.015, -0.917, 21.932], [-18.225, -1.929, 18.952], [-21.867, 0.164, 20.543], [-21.876, 2.308, 21.935], [-20.046, 1.215, 19.016], [-23.709, 3.349, 20.476], [-23.705, 5.495, 21.857], [-21.864, 4.374, 18.958], [-18.192, 0.168, 20.499], [-18.172, 2.3, 21.904], [-16.376, 1.221, 18.936], [-20.032, 3.344, 20.499], [-20.025, 5.508, 21.852], [-18.204, 4.375, 18.932], [-21.877, 6.532, 20.417], [-21.844, 8.652, 21.842], [-20.04, 7.589, 18.877], [-16.349, 3.345, 20.437], [-16.371, 5.479, 21.846], [-14.513, 4.416, 18.904], [-18.189, 6.529, 20.402], [-18.205, 8.65, 21.822], [-16.322, 7.603, 18.914], [-20.032, 9.726, 20.401], [-20.006, 11.818, 21.858], [-18.176, 10.797, 18.896], [-12.676, 3.349, 20.418], [-12.679, 5.458, 21.87], [-10.846, 4.425, 18.909], [-14.508, 6.531, 20.452], [-14.547, 8.643, 21.902], [-12.667, 7.63, 18.988], [-16.344, 9.722, 20.442], [-16.369, 11.838, 21.867], [-14.473, 10.78, 18.987], [-18.187, 12.911, 20.423], [-18.185, 15.027, 21.848], [-16.336, 13.96, 18.911], [-0.0, -0.003, 16.437], [-1.312, 2.565, 16.445], [-2.886, 0.162, 16.442], [-4.451, -2.262, 16.445], [-6.02, -4.703, 16.436], [-7.604, -7.138, 16.444], [-2.637, 5.138, 16.434], [-4.213, 2.733, 16.427], [-5.783, 0.324, 16.439], [-7.352, -2.115, 16.442], [-8.928, -4.568, 16.441], [-3.952, 7.722, 16.436], [-5.52, 5.302, 16.402], [-7.101, 2.898, 16.419], [-8.686, 0.472, 16.44], [-10.262, -1.979, 16.44], [-5.255, 10.318, 16.438], [-6.816, 7.885, 16.429], [-8.392, 5.465, 16.417], [-9.987, 3.043, 16.436], [-11.577, 0.608, 16.448], [-11.472, 2.275, 14.114], [-9.108, -7.888, 14.114], [-1.489, -0.758, 14.114], [-3.065, -3.185, 14.114], [-8.32, 7.129, 14.114], [-9.896, 4.702, 14.114], [-1.226, 4.247, 14.114], [-2.802, 1.82, 14.114], [-4.379, -0.607, 14.114], [-5.955, -3.034, 14.114], [-7.531, -5.461, 14.114], [-2.54, 6.826, 14.114], [-4.116, 4.399, 14.114], [-5.692, 1.972, 14.114], [-7.269, -0.455, 14.114], [-8.845, -2.882, 14.114], [-3.853, 9.404, 14.114], [-5.43, 6.977, 14.114], [-7.006, 4.55, 14.114], [-8.582, 2.124, 14.114], [-10.159, -0.303, 14.114], [-10.071, 1.365, 11.778], [-11.385, 3.944, 11.778], [-3.766, 11.073, 11.778], [-5.342, 8.646, 11.778], [-6.918, 6.219, 11.778], [-8.495, 3.792, 11.778], [-9.02, -6.219, 11.778], [-1.401, 0.91, 11.778], [-2.978, -1.517, 11.778], [-4.554, -3.944, 11.778], [-6.13, -6.371, 11.778], [-10.334, -3.64, 11.778], [-2.715, 3.489, 11.778], [-4.291, 1.062, 11.778], [-5.868, -1.365, 11.778], [-7.444, -3.792, 11.778], [-2.452, 8.494, 11.778], [-4.028, 6.067, 11.778], [-5.605, 3.64, 11.778], [-7.181, 1.214, 11.778], [-8.757, -1.214, 11.778], [-8.67, 0.455, 9.444], [-9.984, 3.034, 9.444], [-11.56, 0.607, 9.444], [-3.941, 7.736, 9.444], [-5.517, 5.309, 9.444], [-7.094, 2.882, 9.444], [-7.619, -7.129, 9.444], [0.0, 0.0, 9.444], [-5.254, 10.314, 9.444], [-6.831, 7.888, 9.444], [-8.407, 5.461, 9.444], [-8.933, -4.55, 9.444], [-1.314, 2.579, 9.444], [-2.89, 0.152, 9.444], [-4.466, -2.275, 9.444], [-6.043, -4.702, 9.444], [-10.246, -1.972, 9.444], [-2.627, 5.157, 9.444], [-4.204, 2.73, 9.444], [-5.78, 0.303, 9.444], [-7.356, -2.124, 9.444], [-7.269, -0.455, 7.107], [-8.582, 2.124, 7.107], [-10.159, -0.303, 7.107], [-2.54, 6.826, 7.107], [-4.116, 4.399, 7.107], [-5.692, 1.972, 7.107], [-9.896, 4.702, 7.107], [-11.472, 2.275, 7.107], [-3.853, 9.404, 7.107], [-5.43, 6.977, 7.107], [-7.006, 4.55, 7.107], [-7.531, -5.461, 7.107], [-9.108, -7.888, 7.107], [-1.489, -0.758, 7.107], [-3.065, -3.185, 7.107], [-8.32, 7.129, 7.107], [-8.845, -2.882, 7.107], [-1.226, 4.247, 7.107], [-2.802, 1.82, 7.107], [-4.379, -0.607, 7.107], [-5.955, -3.034, 7.107]]}}], "notes_on_the_results": {"known_limit": "For monolayer ZrS₂ on Ag(111), the barriers depend on where in the sheet its HSE06 edges are lined up. If r²SCAN+rVV10's potential is read at the face that is away from the contact, in place of the innermost atoms, the electron barrier is about 0.19 eV lower, and the hole barrier as much higher, which is 10% of the sheet's gap. Which reading is the better is untested here, so that is an uncertainty, and not a correction. Both come from the same runs of our DFT code, and differ because the contact doesn't shift the potential evenly through the sheet.", "notes": ["in the slab's own method the sheet's conduction edge lies at +0.10 eV from the Fermi level, so with 0.1 eV of smearing electrons enter that band and hold the Fermi level there; the electron barrier uses HSE06's edge with its spin–orbit shift, which lies at +0.19 eV from that one", "some of the sheet's atoms lie about a bond's length from the contact's, so mixed states may lie in its gap"]}, "run_times": ["starting structure from the learned potential PET-MAD, 2 runs (123 to 144 atoms): 32 to 40 s each on 16 vCPUs (Intel Xeon).", "r²SCAN+rVV10 relaxation in our DFT code, 2 runs (123 to 144 atoms): 453 to 1,194 s each on 60 vCPUs (AMD EPYC, Intel Xeon).", "r²SCAN+rVV10 single point in our DFT code, 2 runs (123 to 144 atoms): 335 to 463 s each on 60 vCPUs (AMD EPYC, Intel Xeon).", "r²SCAN+rVV10 single points on the whole and its two parts in our DFT code, 2 runs (123 to 144 atoms): 291 to 649 s each on 60 vCPUs (AMD EPYC, Intel Xeon)."]}